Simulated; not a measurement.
{"formula": "SrNi5B2", "space_group": "Immm", "property": "relaxed structure and formation energy", "method": {"name": "r²SCAN", "program": "dft", "known_error": "On alloys and other crystals with few anions or none in our tests, it missed measured formation enthalpies by 0.05 eV per atom and volumes by 1.5% on average. Its competing phases and elements may have used any of our builds. Put on one zero, their energies agreed within 0.13 meV per atom in nine of ten, but about one magnetic run in fifty ended in another state."}, "notes": ["A learned potential took the relaxation's first steps, and DFT finished it. No distortion of lower symmetry was looked for, except any that an order of spins or orbitals brings, so the crystal may be unstable against one.", "The hull is built from a list of measured and predicted phases of these elements, in the same method. Most of those were relaxed by a learned potential and then loosely by DFT, which in a few left the potential's cell as it was.", "In our tests the cohesive energies of 22 transition metals missed by 0.4 eV per atom on average, and a compound carries its elements' errors in proportion.", "The states at the Fermi level are averaged over about 0.1 eV.", "A label such as Ni1 counts that element's sites, in the structure's order.", "Our list of phases has no other structure of this formula, so none was compared."], "values": {"formation_energy_eV_per_atom": -0.208, "energy_above_hull_meV_per_atom": 79, "cohesive_energy_eV_per_atom": 4.89, "band_gap_eV": 0.0, "states_at_fermi_level_per_eV_per_atom": 0.37, "unenhanced_sommerfeld_coefficient_mJ_per_K2_per_mol_of_atoms": 0.87, "density_g_per_cm3": 7.13, "volume_Å3_per_atom": 11.73, "magnetic_order": "none", "dimensions_of_bonding": 3, "is_polar": false, "nearest_neighbours_Å": {"Ni–B": 1.99, "Sr–Ni": 2.98}, "neighbours": {"Sr": "14 Ni (8 at 2.98, 2 at 3.07 and 4 at 3.18 Å), 4 B at 3.01 Å and 2 Sr at 3.42 Å [4 more B at 3.66 Å]", "Ni1": "2 B at 1.99 Å (180° apart), 8 Ni at 2.55 Å and 2 Sr at 3.07 Å", "Ni2": "3 B (2 at 2.12 and 1 at 2.15 Å), 5 Ni (1 at 2.30, 2 at 2.38 and 2 at 2.55 Å) and 3 Sr (2 at 2.98 and 1 at 3.18 Å) [1 more Ni at 3.00 Å]", "B": "7 Ni (1 at 1.99, 4 at 2.12 and 2 at 2.15 Å) and 2 Sr at 3.01 Å"}, "lowest_mixture_of_other_formulas": [{"formula": "SrNi12B6", "space_group": "R-3m", "share_of_atoms": 0.792, "formation_energy_eV_per_atom": -0.351, "structure_is_from": "the Materials Project"}, {"formula": "Sr2Ni3", "space_group": "P-3m1", "share_of_atoms": 0.208, "formation_energy_eV_per_atom": -0.048, "structure_is_from": "OQMD"}], "energy_above_that_mixture_meV_per_atom": 79}, "structure": {"cell": {"a": 3.421, "b": 6.136, "c": 8.94}, "sites": [["Sr", "2a", 0, 0, 0], ["Ni", "2d", 0.5, 0, 0.5], ["Ni", "8l", 0, 0.1875, 0.3321], ["B", "4j", 0.5, 0, 0.2774]], "relaxed_in": "r²SCAN", "before_relaxation": {"source": "a calculated one from the Alexandria database", "space_group": "Immm", "cell": {"a": 3.448, "b": 6.194, "c": 9.012}, "sites": [["Sr", "2a", 0, 0, 0], ["Ni", "2d", 0.5, 0, 0.5], ["Ni", "8l", 0, 0.1883, 0.333], ["B", "4j", 0.5, 0, 0.2774]]}}, "notes_on_the_results": {"notes": ["The formation energy is relative to fcc Sr (ferromagnetic in r²SCAN, unlike the real metal; the moments lower that metal by about 8 meV per Sr atom), ferromagnetic fcc Ni and α-rhombohedral B.", "No lower state came from starting with parallel spins."]}, "run_times": {"relaxation_and_ground_state": ["The learned potential PET-OMat, first guess at the structure, which DFT may not use (8 atoms): 12 s on 4 vCPUs (AMD EPYC).", "r²SCAN single point, 5 runs (8 atoms): from 9 s (320 k-points, spin-polarised, light settings) to 21 s (1,152 k-points) on 4 vCPUs, summing to 69 s.", "r²SCAN relaxation (8 atoms, 432 k-points, 5 steps): 5 s on 16 vCPUs (AMD EPYC).", "r²SCAN single point with band energies (8 atoms, 576 k-points, bands at 372 k-points): 11 s on 16 vCPUs (AMD EPYC).", "Together these used 9.7 vCPU-minutes."]}}